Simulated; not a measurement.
{"formula": "BaCuCmTe3", "space_group": "Cmcm", "property": "relaxed structure and formation energy", "method": {"name": "r²SCAN+rVV10", "program": "dft", "known_error": "On compounds of Pa to Cm in our tests, with or without rVV10, it missed over 50 measured formation enthalpies by 0.07 to 0.08 eV per atom and 147 volumes by 2.2% on average."}, "notes": ["DFT took every step of the relaxation. No distortion of lower symmetry was looked for, except any that an order of spins or orbitals brings, so the crystal may be unstable against one.", "The values with spin–orbit coupling rest on a further run, with no atom moved and the spins started along c. All the others leave it out. With Pa to Cm we haven't tested the coupling's effect on the formation energy against measurement, and it can differ much between functionals and between programs.", "The hull is built from a list of measured and predicted phases of these elements, in the same method. Most of those were relaxed by a learned potential and then loosely by DFT, which in a few left the potential's cell as it was.", "In our tests the cohesive energies of 22 transition metals missed by 0.4 eV per atom on average, and a compound carries its elements' errors in proportion.", "In our tests the cohesive energies of Th to Cm missed by up to 1 eV per atom.", "The density takes Cm's mass number as 247.", "A label such as Te1 counts that element's sites, in the structure's order.", "Nearly all the compounds of Cm from which the hull is built are copies of like elements' compounds, so a missing competing phase is likelier than usual.", "Curium has no stable isotope, so this crystal is radioactive.", "Without spin–orbit coupling, a narrow gap in r²SCAN+rVV10 of a compound of Sb, Te, Hg or Tl can be too wide as well as too narrow.", "With spin–orbit coupling a gap in r²SCAN+rVV10 is usually too narrow, so it needn't be nearer the real one than the gap without.", "r²SCAN+rVV10 can choose the wrong magnetic order, or give one to a crystal that really has none."], "structure": {"cell": {"a": 4.446, "b": 14.802, "c": 11.515}, "sites": [["Ba", "4c", 0, 0.2516, 0.25], ["Cu", "4c", 0, 0.5335, 0.25], ["Cm", "4a", 0, 0, 0], ["Te", "4c", 0, 0.9305, 0.25], ["Te", "8f", 0, 0.361, 0.5649]], "relaxed_in": "r²SCAN+rVV10", "before_relaxation": {"source": "a guess, made by putting other elements into another crystal's structure, with its cell estimated from like compounds, by learned potentials and a fit to DFT's volumes", "space_group": "Cmcm", "cell": {"a": 4.461, "b": 14.984, "c": 11.543}, "sites": [["Ba", "4c", 0, 0.2491, 0.25], ["Cu", "4c", 0, 0.5305, 0.25], ["Cm", "4a", 0, 0, 0], ["Te", "4c", 0, 0.9293, 0.25], ["Te", "8f", 0, 0.3644, 0.5652]]}}, "values": {"formation_energy_eV_per_atom": -1.423, "energy_above_hull_meV_per_atom": 0, "cohesive_energy_eV_per_atom": 4.42, "band_gap_eV": 0.8, "gap_is_direct": false, "least_direct_gap_eV": 1.13, "density_g_per_cm3": 7.28, "volume_Å3_per_atom": 31.57, "magnetic_order": "antiferromagnetic", "kind_of_order_is_decided_in_this_method": true, "net_moment_μB_per_formula_unit": 0.0, "formation_energy_with_spin_orbit_eV_per_atom": -1.405, "band_gap_with_spin_orbit_eV": 0.56, "dimensions_of_bonding": 3, "is_polar": false, "nearest_neighbours_Å": {"Cu–Te": 2.64, "Cm–Te": 3.06, "Ba–Te": 3.46}, "neighbours": {"Ba": "8 Te (2 at 3.46, 4 at 3.50 and 2 at 3.97 Å) and 2 Cu at 3.92 Å [1 more Te at 4.75 Å]", "Cu": "4 Te (2 at 2.64 and 2 at 2.70 Å) [CuTe₄ tetrahedron]", "Cm": "6 Te (2 at 3.06 and 4 at 3.12 Å) [CmTe₆ octahedron]", "Te1": "2 Cu at 2.70 Å (111° apart), 2 Cm at 3.06 Å and 2 Ba at 3.46 Å", "Te2": "1 Cu at 2.64 Å, 2 Cm at 3.12 Å and 3 Ba (2 at 3.50 and 1 at 3.97 Å)"}, "shortest_distances_of_other_pairs_Å": {"Cu–Cm": 3.67}, "lowest_mixture_of_other_formulas": [{"formula": "BaCm2Te4", "space_group": "Pnma", "share_of_atoms": 0.583, "formation_energy_eV_per_atom": -1.742, "structure_is_by_analogy": true}, {"formula": "Cu7Te4", "space_group": "P-3m1", "share_of_atoms": 0.229, "formation_energy_eV_per_atom": -0.071, "structure_is_from": "OQMD"}, {"formula": "BaTe", "space_group": "Fm-3m", "share_of_atoms": 0.167, "formation_energy_eV_per_atom": -2.114, "structure_is_from": "the Materials Project"}, {"formula": "Cu", "share_of_atoms": 0.021}], "energy_above_that_mixture_meV_per_atom": -38}, "notes_on_the_results": {"notes": ["Through its 8 Te, Ba shares faces with 2 Ba, edges with 4 Ba, 3 Cu and 6 Cm, and corners with 4 Cu and 4 Cm. Through its 4 Te, Cu shares edges with 3 Ba and 4 Cm, and corners with 4 Ba and 2 Cu (Cu–Te–Cu 111°). Through its 6 Te, Cm shares edges with 6 Ba, 4 Cu and 2 Cm, and corners with 4 Ba and 2 Cm (Cm–Te–Cm 141°).", "The formation energy is relative to bcc Ba, fcc Cu, antiferromagnetic distorted double hcp Cm and trigonal Te.", "Another structure of this formula, one built by analogy with a form of BaLaCuTe₃, in space group Pnma, is level with the crystal, and has nearly the same volume.", "The relaxed crystal is itself among the listed phases, one built by analogy with a form of BaGdCuTe₃.", "The band gap is indirect, from Γ to the zone-boundary point k = (0, 1, 0). The least direct gap lies at the zone-boundary point k = (0, 1, 0). Here k is in the reciprocal axes of the conventional cell."]}, "run_times": {"relaxation_and_ground_state": ["r²SCAN+rVV10 single point (12 atoms, 24 k-points, spin-polarised): 2.5 min on 4 vCPUs (Intel Xeon).", "r²SCAN+rVV10 single point, 14 runs (spin-polarised): from 18 s (12 atoms, 81 k-points, light settings) to 87 s (24 atoms, 40 k-points, light settings) on 16 vCPUs, summing to 9.0 min.", "r²SCAN+rVV10 relaxation (12 atoms, 81 k-points, spin-polarised, 6 steps): 85 s on 16 vCPUs (AMD EPYC).", "r²SCAN+rVV10 single point with band energies, 4 runs (12 atoms, spin-polarised): from 31 s (48 k-points, bands at 10 k-points) to 60 s (120 k-points, bands at 105 k-points) on 16 vCPUs (AMD EPYC), summing to 3.0 min.", "r²SCAN+rVV10+SOC single point with band energies, 2 runs (12 atoms, 48 k-points): 2.2 min (bands at 10 k-points) and 6.9 min (with a search for the band edges over many further k-points) on 16 vCPUs (AMD EPYC).", "Together these used 6.2 vCPU-hours."]}}